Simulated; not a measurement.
{"formula": "SmRh3C", "space_group": "Pm-3m", "property": "relaxed structure and formation energy", "method": {"name": "r²SCAN", "program": "our DFT code", "known_error": "On compounds of trivalent lanthanides with 4f in the core in our tests, it missed measured volumes by 1.5% and five formation enthalpies by 0.1 eV per atom on average. Its competing phases and elements may have used one too. Put on one zero, their energies agreed within 0.13 meV per atom in nine of ten, but about one magnetic run in fifty ended in another state."}, "notes": ["A learned potential took the relaxation's first steps, and DFT finished it. No distortion of lower symmetry was looked for, except any that an order of spins or orbitals brings, so the crystal may be unstable against one.", "The hull is built from a list of measured and predicted phases of these elements, in the same method. Most of those were relaxed by a learned potential and then loosely by DFT, which in a few left the potential's cell as it was.", "The states at the Fermi level are averaged over about 0.1 eV.", "Our list of phases has no other structure of this formula, so none was compared.", "Sm is calculated as trivalent, with its 4f electrons held in the core, so their moment and levels are left out. Its PAW file is pslibrary's, regenerated with an added f projector that was set by agreement with VASP.", "Holding 4f in the core leaves false steps in formation energy from one lanthanide to the next. The energy above the hull mostly cancels these steps. A frozen 4f shell overstates the lanthanides' contraction. In our r²SCAN tests against measured cells, insulators' volumes were typically 2% too large with Pr or Nd and 1 to 2% too small with Dy to Tm, against 0.5% too large with Y, La or Lu."], "structure": {"cell": {"a": 4.18}, "sites": [["Sm", "1a", 0, 0, 0], ["Rh", "3c", 0, 0.5, 0.5], ["C", "1b", 0.5, 0.5, 0.5]], "relaxed_in": "r²SCAN", "before_relaxation": {"source": "a calculated one from the Materials Project", "space_group": "Pm-3m", "cell": {"a": 4.185}, "sites": [["Sm", "1a", 0, 0, 0], ["Rh", "3c", 0, 0.5, 0.5], ["C", "1b", 0.5, 0.5, 0.5]]}}, "values": {"formation_energy_eV_per_atom": -0.504, "energy_above_hull_meV_per_atom": 0, "band_gap_eV": 0.0, "states_at_fermi_level_per_eV_per_atom": 0.12, "unenhanced_sommerfeld_coefficient_mJ_per_K2_per_mol_of_atoms": 0.28, "density_g_per_cm3": 10.71, "volume_Å3_per_atom": 14.6, "magnetic_order_without_4f_moments": "none", "dimensions_of_bonding": 3, "is_polar": false, "nearest_neighbours_Å": {"Rh–C": 2.09, "Sm–Rh": 2.96}, "neighbours": {"Sm": "12 Rh at 2.96 Å [cuboctahedron]", "Rh": "2 C at 2.09 Å (180° apart), 4 Sm at 2.96 Å and 8 Rh at 2.96 Å", "C": "6 Rh at 2.09 Å [CRh₆ octahedron]"}, "lowest_mixture_of_other_formulas": [{"formula": "Sm2Rh6C", "space_group": "Fm-3m", "share_of_atoms": 0.9, "formation_energy_eV_per_atom": -0.559, "structure_is_from": "Alexandria"}, {"formula": "C", "share_of_atoms": 0.1}], "energy_above_that_mixture_meV_per_atom": 0}, "notes_on_the_results": {"notes": ["The formation energy is relative to rhombohedral Sm, fcc Rh and graphite.", "The relaxed crystal is itself among the listed phases, one from the Materials Project, and the Materials Project or the COD lists a sample in its space group.", "No lower state came from starting with parallel spins.", "Its electrons could fill whole bands, but these overlap the next by at least 1.72 eV."]}, "run_times": {"relaxation_and_ground_state": ["The learned potential PET-OMat, first guess at the structure, which DFT may not use (5 atoms): 9 s on 4 vCPUs (AMD EPYC).", "Our DFT code, r²SCAN single point, 5 runs (5 atoms): from 5 s (500 k-points, light settings) to 9 s (1,372 k-points) on 4 vCPUs, summing to 33 s.", "Our DFT code, r²SCAN relaxation (5 atoms, 500 k-points, 5 steps): 7 s on 4 vCPUs (AMD EPYC).", "Our DFT code, r²SCAN single point with band energies (5 atoms, 686 k-points, bands at 118 k-points): 7 s on 4 vCPUs (AMD EPYC).", "Together these used 3.7 vCPU-minutes."]}}